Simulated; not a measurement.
{"formula": "Sc5In2", "space_group": "R-3m", "property": "orbital make-up of the electronic states", "method": {"name": "r²SCAN, with Löwdin's projections of the states", "program": "our DFT code", "known_error": "In our tests on 61 crystals, our DFT code and VASP agreed within 0.05 eV on a centre and 1 point on a share nine times in ten, but another choice of orbitals often changes a share by 10 to 60% of itself, and typically moves a centre by 0.1 eV, or by 0.3 for an early metal's d and 0.7 for a metal's p."}, "notes": ["Our DFT code projects the states on free atoms' orbitals, made orthogonal by Löwdin's method, and our own script averages over energy, so counts and shares are approximate.", "A shell's centre is the mean energy of the middle 80% of its filled states, over all its element's atoms, and its marks are the means around their 10% and 90% points. Its count includes its share of the bonds, so a formally empty shell has one too.", "Energies are from the Fermi level, and states are counted down to −17 eV. A shell may have gaps between its marks, so its centre is a mean and needn't be a level. Weight in a distant band can pull a mark far out, and the centre too.", "Densities of states are of both spins, and are converged to about 5%, except beside narrow peaks and in dips. Those at the Fermi level are averaged over about 0.1 eV, so beside a steep edge they take in its tail.", "The rest of the states lies in shells that aren't named, such as most elements' outer s, or in no orbital, as between the atoms. Most metals' empty p shells aren't projected on, so their neighbours' counts and shares take in part of that weight.", "The d shell of Sc is wide enough to take in part of the neighbours' states, so its weight in the filled states and at the Fermi level can be too high.", "These states are calculated without spin–orbit coupling, which would split In 5p."], "caution": "The crystal's structure or ground state is in some doubt; see the notes after the results.", "structure": {"cell": {"a": 5.019, "c": 22.367}, "sites": [["Sc", "3a", 0, 0, 0], ["Sc", "6c", 0, 0, 0.1505], ["Sc", "6c", 0, 0, 0.4275], ["In", "6c", 0, 0, 0.2817]], "relaxed_in": "r²SCAN", "starting_structure": "a calculated one from the Alexandria database"}, "values": {"filled_shells": {"Sc 3d": {"electrons_per_atom": 1.8, "centre_eV": -1.02, "lower_mark_eV": -3.3, "upper_mark_eV": -0.2}, "In 5s": {"electrons_per_atom": 1.3, "centre_eV": -5.77, "lower_mark_eV": -7.1, "upper_mark_eV": -3.0}, "In 5p": {"electrons_per_atom": 2.8, "centre_eV": -1.98, "lower_mark_eV": -4.2, "upper_mark_eV": -0.5}}, "states_at_the_fermi_level_per_eV_per_atom": 0.82, "mean_states_per_eV_per_atom_in_ranges_from_the_fermi_level": {"−1.5 to 0 eV": 0.91, "−0.3 to 0 eV": 1.04, "0 to 0.3 eV": 0.71, "0 to 1.5 eV": 1.18}, "shares_at_the_fermi_level_percent": {"Sc 3d": 79, "In 5p": 11, "the rest": 9}, "states_at_the_fermi_level_per_eV_per_atom_of_its_element": {"Sc 3d": 0.91, "In 5s": 0.013, "In 5p": 0.33}}, "ground_state": {"method": "r²SCAN", "program": "our DFT code", "energy_above_hull_meV_per_atom": 79, "magnetic_order": "ferromagnetic", "kind_of_order_is_decided_in_this_method": false}, "notes_on_the_results": {"notes": ["Within 1.5 eV of the Fermi level the density of states, per eV and atom and averaged over about 0.1 eV, is highest (1.65) at +1.35 eV. Within 1.5 eV of the Fermi level it is lowest (0.55) at −1.30 eV.", "The remaining notes are on the crystal's structure and ground state.", "The magnetic order is undecided, since the lowest states are too close to rank with confidence. DFT often gives a metal weak moments that the real one lacks, so this one's may not be real."]}, "run_times": {"this_property": ["Our DFT code, r²SCAN single point with density of states (7 atoms, 8×8×8 k-mesh, 16×16×16 k-mesh for the density of states, spin-polarised): 49 s on 16 vCPUs (AMD EPYC)."]}}